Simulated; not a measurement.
{"film": "amorphous InGaZnO₄", "defect": "two H in an oxygen vacancy", "method": "Plane-wave PAW DFT in VASP 6.6.1, with the potentials In_d, Ga_d_GW, Zn, O and H, at 450 eV, in a periodic amorphous cell of about 72 metal atoms, made self-consistent at the one k-point (¼, ¼, ¼). Each run begins with a rough one in PBEsol, which in a charged cell gives a BRMIX warning, as it starts from neutral atoms. Every run is a single point at a structure that r²SCAN relaxed in our DFT code, in a cell that a learned potential had quenched. A defect's structure is a minimum from a search about one site. It needn't be the lowest there, nor its charge the stable one. The cell has one defect for about 100 O, and a uniform background cancels any charge. Its O are matched to the perfect film's by the least movement, which also names any vacant site, and a distance from the defect is from the nearest of that site and its H. r²SCAN and LAK are meta-GGAs, and HSE06 is a screened hybrid. A quadrupole coupling, as NMR sees it, is C_Q = eQV_zz/h, where V_zz is the largest principal value in size of the electric field gradient at the nucleus, with the atoms at rest and no spin. η is that tensor's asymmetry, from 0 to 1, and near 1 the sign of C_Q means little. Q is 2.85783 for ²H, −25.58 for ¹⁷O, 772 for ¹¹⁵In, 107 for ⁷¹Ga and 122 for ⁶⁷Zn, in mb (Pyykkö, Mol. Phys. 116, 1328, 2018), the last good to 8%. The cores are frozen, so their polarisation is left out. The atoms described are any H, any hydroxyl's O, the nearest metal to any H on metal and, where electrons are trapped, the nearby metal or pair of metals whose spheres gain most s electrons in r²SCAN. Beside an H, those must also match the metals that hold the electrons in our DFT code. If that leaves no O or no metal, the most changed one is added, which is that within 4 Å whose 1s level the defect moves most, up or down. In, Ga and Zn count as bonded to O within 2.65, 2.35 and 2.5 Å, and to H within 2.45, 2.2 and 2.25, and H to O within 1.3.", "film's_making": "The film is modelled by 8 cubic, periodic and stoichiometric cells of 168 atoms, with no surface and no hydrogen of their own. A learned potential cooled each from a melt, at 10 K/ps from 1,900 to 700 K, at no pressure. r²SCAN relaxed the cells to zero pressure, though a cube keeps a shear stress of about 1 GPa, and aged them: it put a vacancy (neutral, and +2) or a proton at each O, or a hydride beside each metal atom, relaxed, undid that and relaxed again, and kept any form that was over 0.04 eV lower with no O–O or metal–metal bond. A wider search can still find lower ones. A sputtered or ALD film isn't made so, and its structure may differ.", "known_errors": "Against PySCF's r²SCAN with all electrons in 11 small molecules, the gradients at In, Ga and Zn were on average 10 to 12% too small with the usual potentials, and 2 to 4% with semicore ones, which free the next s and p shells. With either they were about 4% too small at O, and 3% too large at H. In four cells of amorphous InGaZnO₄, semicore potentials raised In's by 10%, Ga's by 9% and Zn's by 4%. No value here is corrected for that. In five defects' cells with the usual potentials, a cutoff of 600 eV or four k-points moved an element's in r²SCAN by under 1% on average. No larger cell was tried, and no second code has repeated a film.", "lab_check": "Against seven measured couplings of Zn, Ga and O in crystalline oxides and hydroxides, r²SCAN's median miss was 20%, which misses our bar of 15%, LAK's 20% and HSE06's 18%. r²SCAN's were 20 to 26% too small at three Ga, 43% at the one Zn, and up to 17% too large at three O. With semicore potentials, which we tried afterwards, its median miss was 18%. We found none at In or H, or in a film.", "series": "Quadrupole couplings: pairs of H in oxygen vacancies in amorphous InGaZnO₄", "cell": {"name": "cell 3, site 151", "atoms_with_no_defect": "In24 Ga24 Zn24 O96", "side_Å": 12.92, "film's_density_g/cm³": 5.84}, "charge": "+2", "hydrogen_is": "one H on metal and a hydroxyl", "metals_about_the_vacant_site_in_the_perfect_film": "In3Zn", "atoms_within_4_Å_of_the_defect_or_described_below,_by_their_numbers_in_this_cell,_xyz_in_Å": "the vacant site: 0.18 -0.38 -0.29; H 167: 0.00 0.00 0.00; H 168: 0.44 -0.66 3.41; O 86: 0.39 -0.95 2.47; Zn 48: -1.16 -0.56 1.23; In 9: -0.71 0.50 -1.62; O 92: 0.97 -0.64 5.28; In 8: 1.99 0.02 1.19; O 162: 0.18 -1.21 -2.47; In 1: 1.63 -2.26 -1.41; In 20: 1.25 -3.05 2.61; O 96: -1.61 1.31 1.69; O 116: 2.68 0.62 -0.75; O 80: -1.94 -2.04 0.33; O 136: 2.22 -2.03 0.61; O 156: 2.69 -2.31 3.84; Zn 58: -0.83 -0.45 5.95; O 112: 1.41 2.00 1.75; O 148: 0.66 1.69 -2.55; O 122: -2.04 -1.70 5.16; O 144: 0.12 -3.64 4.55; O 124: -1.88 2.32 -1.24; O 114: -1.67 1.12 5.11; Ga 38: -0.28 2.66 1.87; Ga 40: 2.05 0.68 5.98; In 21: 1.74 -2.51 5.91; Zn 51: -2.54 0.98 3.43; Ga 45: -1.10 -3.65 -0.02; Ga 27: 2.29 2.07 -1.81; O 101: 0.18 -3.80 -1.38; O 131: -2.62 0.32 -2.64; O 129: 3.65 0.86 2.03; Ga 46: -0.62 2.58 5.19; O 90: -0.22 -3.97 1.54; Ga 32: -1.70 -3.50 4.91; O 82: -0.22 3.90 0.56; O 113: 0.92 2.17 6.15", "about_this_form": ["The film doesn't go back once this defect is undone, so its changes include a lasting rearrangement."], "nuclei": [{"nucleus": "²H of atom 167", "is": "an H on metal", "neighbours_(and_how_many_O_each_metal_has)": "Zn at 1.78 Å (3 O), In at 1.83 Å (4 O), In at 2.32 Å (5 O); nearest O at 2.67 and 2.67 Å", "C_Q_MHz": {"r²SCAN": 0.047, "LAK": 0.049, "HSE06": 0.048}, "η": {"r²SCAN": 0.77, "LAK": 0.77, "HSE06": 0.8}}, {"nucleus": "²H of atom 168", "is": "a hydroxyl's H", "neighbours_(and_how_many_O_each_metal_has)": "nearest O at 0.987 and 1.95 Å; its O has Zn at 2.03 Å (3 O), In at 2.26 Å (5 O), In at 2.27 Å (6 O)", "C_Q_MHz": {"r²SCAN": 0.236, "LAK": 0.235, "HSE06": 0.236}, "η": {"r²SCAN": 0.01, "LAK": 0.01, "HSE06": 0.01}}, {"nucleus": "¹⁷O of atom 86", "is": "a hydroxyl's O", "neighbours_(and_how_many_O_each_metal_has)": "Zn at 2.03 Å (3 O), In at 2.26 Å (5 O), In at 2.27 Å (6 O); H at 0.987 Å", "from_the_defect_Å": 0.99, "in_the_perfect_film": "Zn at 1.95 Å (4 O), Zn at 1.97 Å (4 O), In at 2.17 Å (6 O), In at 2.24 Å (6 O)", "moved_from_there_Å": 0.08, "in_the_perfect_film_in_r²SCAN": {"C_Q_MHz": 2.04, "η": 0.58}, "C_Q_MHz": {"r²SCAN": -5.22, "LAK": -5.4, "HSE06": -5.26}, "η": {"r²SCAN": 0.12, "LAK": 0.1, "HSE06": 0.11}}, {"nucleus": "⁶⁷Zn of atom 48", "is": "the nearest metal to an H on metal", "neighbours": "O at 1.90, 1.97 and 2.03 Å; H at 1.78 Å; nearest metal Zn at 3.01 Å", "from_the_defect_Å": 1.78, "in_the_perfect_film": "O at 1.92, 1.97, 1.97 and 2.07 Å; nearest metal In at 3.05 Å", "moved_from_there_Å": 0.1, "in_the_perfect_film_in_r²SCAN": {"C_Q_MHz": -14.5, "η": 0.38}, "C_Q_MHz": {"r²SCAN": -26.0, "LAK": -26.1, "HSE06": -27.1}, "η": {"r²SCAN": 0.64, "LAK": 0.63, "HSE06": 0.6}}], "other_atoms_within_4_Å": {"columns": "the atom (and its neighbours), its distance from the defect in Å, C_Q in MHz in the perfect film in r²SCAN, the same here in r²SCAN, LAK and HSE06, and η here in r²SCAN", "rows": ["In 9 (4 O and 1 H, was 5 O) 1.82 115 -82 -80 -87 0.57", "O 92 (InGaZn) 1.95 5.57 3.06 2.89 3.17 0.64", "In 8 (5 O and 1 H, was 6 O) 2.32 -143 -195 -193 -207 0.44", "O 162 (In2Ga) 2.33 5.33 6.52 6.05 6.75 0.23", "In 1 (5 O) 2.63 93 249 246 260 0.51", "In 20 (6 O) 2.65 -286 -399 -397 -422 0.45", "O 96 (GaZn3) 2.67 -3.33 -3.77 -3.65 -3.86 0.41", "O 116 (InGaZn) 2.73 4.54 4.40 4.09 4.57 0.68", "O 80 (GaZn2) 2.77 5.53 5.26 4.81 5.48 0.76", "O 136 (In3Zn) 2.77 2.27 2.80 2.62 2.99 0.68", "O 156 (In2Ga) 2.82 4.35 3.96 3.63 4.20 0.68", "Zn 58 (4 O) 2.85 18.4 -8.9 -9.0 -9.2 0.93", "O 112 (InGa2) 3.01 5.51 5.51 5.05 5.76 0.44", "O 148 (In2Ga) 3.10 5.19 5.82 5.37 6.07 0.09", "O 122 (InGaZn, was InGaZn2) 3.21 -1.55 4.16 3.78 4.39 0.94", "O 144 (In2GaZn) 3.22 -3.37 -3.11 -2.92 -3.29 0.80", "O 124 (InGa2) 3.23 4.13 4.11 3.90 4.28 0.33", "O 114 (GaZn2, was InGaZn2) 3.24 -3.41 3.79 3.40 4.00 0.53", "Ga 38 (4 O) 3.26 10.5 12.4 12.3 12.8 0.27", "Ga 40 (4 O) 3.32 16.4 -15.0 -15.0 -15.5 0.92", "In 21 (6 O) 3.37 -258 -237 -237 -251 0.22", "Zn 51 (4 O) 3.40 29.4 19.7 20.0 20.0 0.75", "Ga 45 (4 O) 3.52 10.0 -10.5 -10.4 -11.1 0.73", "Ga 27 (4 O) 3.57 -13.6 -12.9 -12.9 -13.6 0.35", "O 101 (In2Ga) 3.59 5.88 5.81 5.45 6.02 0.30", "O 131 (In2Ga2) 3.71 -1.78 -1.96 -1.88 -2.03 0.87", "O 129 (In2Ga) 3.80 5.74 4.80 4.49 5.00 0.47", "Ga 46 (4 O) 3.84 30.0 22.5 22.4 23.4 0.99", "O 90 (InGa2) 3.86 4.59 4.69 4.29 4.88 0.37", "Ga 32 (4 O) 3.86 -14.8 9.9 9.9 10.1 0.84", "O 82 (Ga2Zn) 3.94 5.86 5.82 5.43 6.00 0.45", "O 113 (InGa2) 3.96 4.11 3.75 3.54 3.91 0.46"]}, "run_times": ["r²SCAN ground state, with core levels and field gradients, in VASP, 2 runs (168 to 169 atoms): 440 to 584 s each on 16 vCPUs (AMD EPYC).", "LAK ground state, with core levels and field gradients, in VASP (169 atoms): 711 s on 16 vCPUs (AMD EPYC).", "HSE06 ground state, with core levels and field gradients, in VASP (169 atoms): 2,528 s on 16 vCPUs (AMD EPYC)."]}